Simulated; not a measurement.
{"film": "amorphous In–Zn oxide (In:Zn = 2:1)", "defect": "one added H", "method": "Plane-wave PAW DFT in VASP 6.6.1, with the potentials In_d, Ga_d_GW, Zn, O and H, at 450 eV, in a periodic amorphous cell of about 72 metal atoms, made self-consistent at the one k-point (¼, ¼, ¼). Each run begins with a rough one in PBEsol, which in a charged cell gives a BRMIX warning, as it starts from neutral atoms. Every run is a single point at a structure that r²SCAN relaxed in our DFT code, in a cell that a learned potential had quenched. A defect's structure is a minimum from a search about one site. It needn't be the lowest there, nor its charge the stable one. The cell has one defect for about 100 O, and a uniform background cancels any charge. Its O are matched to the perfect film's by the least movement, which also names any vacant site, and a distance from the defect is from the nearest of that site and its H. r²SCAN and LAK are meta-GGAs, and HSE06 is a screened hybrid. A shift is a core electron's binding energy, as XPS sees it, less its element's mean in the perfect cell. An initial-state shift has no hole, and is that of the depth of r²SCAN's 1s level, for the metals too. A shift with the hole comes from the cost in total energy of taking an electron from one atom's O 1s, In 3d, Ga 2p or Zn 2p shell and out of the cell, while the valence electrons relax, without spin, and the atoms and the other core electrons are held. That cost less the 1s level's depth is set against its mean over eight O, or two atoms of that metal, drawn at random from the perfect cell, and the difference is added to the initial-state shift. A defect's cell is aligned with the perfect one on the levels of the half of the atoms that lie furthest from the defect. The atoms described are any hydroxyl's O, the nearest metal to any H on metal and, where electrons are trapped, the nearby metal or pair of metals whose spheres gain most s electrons in r²SCAN. Beside an H, those must also match the metals that hold the electrons in our DFT code. If that leaves no O or no metal, the most changed one is added, which is that within 4 Å whose 1s level the defect moves most, up or down. In, Ga and Zn count as bonded to O within 2.65, 2.35 and 2.5 Å, and to H within 2.45, 2.2 and 2.25, and H to O within 1.3.", "film's_making": "The film is modelled by 8 cubic, periodic and stoichiometric cells of 168 atoms, with no surface and no hydrogen of their own. A learned potential cooled each from a melt, at 30 K/ps from 1,900 to 700 K, at no pressure. Most compositions were cooled more slowly, but those like this one then tend to crystallise. r²SCAN relaxed the cells to zero pressure, though a cube keeps a shear stress of about 1 GPa, and aged them: it put a vacancy (neutral, and +2) or a proton at each O, or a hydride beside each metal atom, relaxed, undid that and relaxed again, and kept any form that was over 0.04 eV lower with no O–O or metal–metal bond. A wider search can still find lower ones. A sputtered or ALD film isn't made so, and its structure may differ.", "known_errors": "An initial-state shift can have the wrong sign beside a defect: in our first 450 or so defects, r²SCAN's hole added 0.4 to 1.0 eV at a hydroxyl, and took 0.3 to 1.0 eV from a metal with trapped electrons, 0.2 ± 0.1 from a hydride's metal and 0.1 ± 0.2 from an O beside a vacancy. Beside a charged defect that was alone, with no free carriers, the shifts would be roughly 0.2 eV higher for each positive charge and lower for each negative one, which can be 100% of them, and that isn't added. The few drawn atoms leave the zero of the shifts with a hole unsure by about 0.04 eV, or 8% of a shift of 0.5 eV. In five defects' cells, a cutoff of 600 eV or four k-points moved r²SCAN's shifts by at most 0.01 eV, or 2% of their mean size. Between gases, such shifts were within about 5% of those of PySCF with all electrons, though each metal had only two or three gases. No larger cell was tried, and no second code has repeated a film.", "lab_check": "Against hydroxyls' measured O 1s shifts in eight crystalline hydroxides and oxyhydroxides, r²SCAN's were 14% (0.16 eV) off on average, mostly too small, which passes our bar of 25%. LAK's and HSE06's were 12% off. In amorphous InGaZnO₄, ZnGa₂O₄ and ZnAl₂O₄, seven separations of O 1s from a metal's line, less the same in that metal's own oxide, were 92% (0.23 eV) off in r²SCAN, which misses that bar, though the sources themselves scatter by 0.1 to 0.3 eV. The shifts of metal–metal bonds in GaSe and InSe had the right sign and were 33% too small, but are too few for a test. No shift at a vacancy or a hydride was checked.", "series": "XPS shifts: added H atoms in amorphous In–Zn oxide (In:Zn = 2:1)", "cell": {"name": "cell 8, site 97", "atoms_with_no_defect": "In48 Zn24 O96", "side_Å": 13.08, "film's_density_g/cm³": 6.48}, "charge": "−1", "hydrogen_is": "H on metal", "atoms_within_4_Å_of_the_defect_or_described_below,_by_their_numbers_in_this_cell,_xyz_in_Å": "H 168: 0.00 0.00 0.00; Zn 49: 0.90 0.95 0.90; Zn 48: 0.64 -1.07 -1.87; O 101: 2.20 -1.44 -0.45; Zn 63: -1.82 1.05 -1.73; O 79: -1.27 -0.70 -2.31; In 32: 0.92 -2.46 1.00; Zn 70: -1.84 -2.12 -1.08; Zn 68: -1.47 2.27 1.32; O 121: -0.25 1.41 2.67; O 164: -0.20 -2.96 -0.65; O 156: -2.70 1.43 0.03; O 97: -0.44 -1.89 2.43; O 88: 0.03 3.09 0.40; O 167: 2.64 1.83 0.10; O 93: 1.80 0.37 -2.67; O 74: 2.16 0.23 2.44; O 72: -0.59 2.41 -2.47; In 12: 3.40 0.31 -1.31; O 103: -3.12 -1.95 0.41; In 25: -1.01 -0.35 3.64; In 17: -3.85 -0.01 1.06", "about_this_form": ["This form came from a search for H on metal, which usually isn't the lowest at this charge: in r²SCAN a hydroxyl beside a metal–metal bond is often lower.", "The film doesn't go back once this defect is undone, so its changes include a lasting rearrangement."], "atoms": [{"line": "O 1s of atom 121", "is": "the most changed O within 4 Å", "neighbours_(and_how_many_O_each_metal_has)": "Zn at 2.02 Å (4 O), In at 2.15 Å (6 O), Zn at 2.16 Å (4 O), In at 2.26 Å (6 O)", "from_the_defect_Å": 3.03, "in_the_perfect_film": "Zn at 2.01 Å (4 O), Zn at 2.02 Å (4 O), In at 2.18 Å (6 O), In at 2.42 Å (6 O)", "moved_from_there_Å": 0.24, "initial-state_shift_in_r²SCAN_eV": -0.1, "of_which_the_change_from_the_perfect_film_eV": -0.27, "shift_with_the_hole_eV": {"r²SCAN": -0.27, "LAK": -0.27, "HSE06": -0.27}}, {"line": "Zn 2p of atom 49", "is": "the nearest metal to an H on metal", "neighbours": "O at 2.11, 2.11, 2.16 and 2.37 Å; H at 1.59 Å; nearest metal Zn at 2.75 Å", "from_the_defect_Å": 1.59, "in_the_perfect_film": "O at 1.95, 2.01, 2.07 and 2.16 Å; nearest metal Zn at 2.95 Å", "moved_from_there_Å": 0.27, "initial-state_shift_in_r²SCAN_eV": 0.78, "of_which_the_change_from_the_perfect_film_eV": 0.14, "shift_with_the_hole_eV": {"r²SCAN": 0.45, "LAK": 0.5, "HSE06": 0.44}}], "other_atoms_within_4_Å": {"columns": "the atom (and its neighbours), its distance from the defect in Å, its initial-state shift in r²SCAN, and the change in that from the perfect film, in eV", "rows": ["Zn 48 (5 O and 1 H, was 5 O) 2.25 -0.15 0.06", "O 101 (In3Zn, was In2Zn2) 2.67 -0.14 -0.26", "Zn 63 (4 O) 2.73 -0.05 0.03", "O 79 (Zn4) 2.73 -0.14 -0.09", "In 32 (5 O) 2.81 -0.12 0.11", "Zn 70 (4 O) 3.00 -0.11 -0.09", "Zn 68 (4 O) 3.01 -0.03 0.12", "O 164 (In2Zn2) 3.03 -0.24 -0.11", "O 156 (In2Zn2) 3.06 0.33 0.07", "O 97 (In3) 3.11 -0.37 0.09", "O 88 (In2Zn2, was In2Zn) 3.12 0.10 0.08", "O 167 (In3Zn) 3.21 0.15 0.00", "O 93 (In2Zn2) 3.24 -0.48 -0.12", "O 74 (In3Zn) 3.27 0.04 0.08", "O 72 (In3Zn) 3.50 -0.23 -0.04", "In 12 (6 O) 3.66 -0.15 -0.08", "O 103 (In2Zn2) 3.70 0.31 0.02", "In 25 (6 O) 3.80 -0.06 0.02", "In 17 (5 O) 3.99 0.36 0.08"]}, "initial-state_shifts_in_r²SCAN_of_the_cell's_96_O": {"mean_change_from_the_perfect_film_of_the_12_within_4_Å_eV": -0.05, "greatest_eV": {"here": 0.87, "at_the_same_sites_in_the_perfect_film": 0.82}, "number_over_+0.8_eV": {"here": 2, "at_the_same_sites_in_the_perfect_film": 1}}, "rough_addition_to_the_shifts_beside_the_defect_if_it_were_alone,_with_no_background_or_free_carriers,_as_a_point_charge_in_the_film's_calculated_static_permittivity_eV": -0.18, "mean_seconds_for_one_hole_on_16_vCPUs,_with_the_last_two_starting_from_r²SCAN's_orbitals": {"the start in PBEsol": 191, "r²SCAN": 368, "LAK": 460, "HSE06": 1941}, "run_times": ["r²SCAN ground state, with core levels and field gradients, in VASP, 2 runs (168 to 169 atoms): 753 to 1,023 s each on 16 vCPUs (AMD EPYC).", "single points with a core hole in r²SCAN, then LAK, then HSE06, in VASP, 2 runs (169 atoms): 2,643 to 3,279 s each on 16 vCPUs (AMD EPYC, Intel Xeon).", "LAK ground state, with core levels and field gradients, in VASP (169 atoms): 669 s on 16 vCPUs (Intel Xeon).", "HSE06 ground state, with core levels and field gradients, in VASP (169 atoms): 2,698 s on 16 vCPUs (AMD EPYC)."]}